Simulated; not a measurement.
{"formula": "V4ZnC2Sb", "space_group": "P-6m2", "property": "electric field gradients and quadrupole couplings", "method": {"name": "r²SCAN", "program": "dft", "known_error": "In our tests on 74 crystals, none a known magnet or with a U, 83 quadrupole couplings lay typically 10% from the measured ones, but small ones can be far off, and in four salts with nearly degenerate d orbitals Fe's Mössbauer splittings were mostly 1.6 to 3 times too large."}, "notes": ["The gradients are for atoms at rest. Vzz is the tensor's principal value of largest size. A coupling is the size of eQVzz/h, for the isotope's tabulated quadrupole moment Q (Stone, IAEA, INDC(NDS)-0833, 2021). A site's number counts its element's sites in the structure's order.", "Spin–orbit coupling is left out, which can move the gradients at and beside Sb. In our tests it moved some heavy elements' by next to nothing, and Bi's in Bi₂Se₃ by over half.", "The gradients are those of the magnetic state, whose order, uneven filling of the orbitals or slight distortion can give a site a gradient or an asymmetry that the structure's symmetry forbids. Where it makes a site's atoms differ, the largest is given. An NQR line leaves out the hyperfine field of that order, which would split it.", "The remaining notes are on the crystal's structure and ground state.", "r²SCAN can give a metal moments that are too large, or that the real one lacks, and can choose the wrong order."], "caution": "Some of these results are doubtful; see the notes after them.", "structure": {"cell": {"a": 3.045, "c": 12.72}, "sites": [["V", "2g", 0, 0, 0.3291], ["V", "2h", "1/3", "2/3", 0.166], ["Zn", "1a", 0, 0, 0], ["C", "2i", "2/3", "1/3", 0.2452], ["Sb", "1d", "1/3", "2/3", 0.5]], "relaxed_in": "r²SCAN", "starting_structure": "a calculated one from the Open Quantum Materials Database"}, "values": {"sites": {"V1": {"Vzz_1e21_V_per_m2": -0.73, "asymmetry": 0.08, "isotope": "51V", "quadrupole_coupling_size_MHz": 0.922, "highest_NQR_line_MHz": 0.197}, "V2": {"Vzz_1e21_V_per_m2": 0.97, "asymmetry": 0.28, "isotope": "51V", "quadrupole_coupling_size_MHz": 1.22, "highest_NQR_line_MHz": 0.26}, "Zn": {"Vzz_1e21_V_per_m2": -7.63, "asymmetry": 0.04, "isotope": "67Zn", "quadrupole_coupling_size_MHz": 22.5, "highest_NQR_line_MHz": 6.75}, "C": {"Vzz_1e21_V_per_m2": 0.26, "asymmetry": 0.18}, "Sb": {"Vzz_1e21_V_per_m2": -23.9, "asymmetry": 0.09, "Vzz_axis": "along c", "isotope": "121Sb", "quadrupole_coupling_size_MHz": 314, "highest_NQR_line_MHz": 94.1}}}, "ground_state": {"method": "r²SCAN", "program": "dft", "energy_above_hull_meV_per_atom": 123, "magnetic_order": "antiferromagnetic"}, "notes_on_the_results": {"notes": ["By Löwdin's projections, Sb's p orbital along the axis of Vzz holds 1.37 electrons, and the two across it 1.08 each on average. These counts move charge from anions to cations, so they compare only between sites with like neighbours, and to about 0.03 electron. In our tests such counts followed large changes of a gradient, but not always those of about 10%.", "At V1, V2, Zn and C, a coarser mesh of k-points may change the gradient by up to a quarter, or by 0.04 × 10²¹ V/m² where it is small."]}, "run_times": {"this_property": ["r²SCAN single point with electric field gradients, 2 runs (16 atoms, spin-polarised): 2.8 min (512 k-points) and 3.5 min (1,152 k-points) on 16 vCPUs (Intel Xeon).", "r²SCAN single point (16 atoms, 512 k-points, spin-polarised): 2.0 min on 16 vCPUs (Intel Xeon).", "Together these used 2.2 vCPU-hours."]}}